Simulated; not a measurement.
{"formula": "CaLa3O4Se3", "space_group": "Amm2", "property": "orbital make-up of the electronic states", "method": {"name": "r²SCAN, with Löwdin's projections of the states", "program": "our DFT code", "known_error": "In our tests on 61 crystals, our DFT code and VASP agreed within 0.05 eV on a centre and 1 point on a share nine times in ten, but another choice of orbitals often changes a share by 10 to 60% of itself, and typically moves a centre by 0.1 eV, or by 0.3 for an early metal's d and 0.7 for a metal's p."}, "notes": ["Our DFT code projects the states on free atoms' orbitals, made orthogonal by Löwdin's method, and our own script averages over energy, so counts and shares are approximate.", "A shell's centre is the mean energy of the middle 80% of its filled states, over all its element's atoms, and its marks are the means around their 10% and 90% points. Its count includes its share of the bonds, so a formally empty shell has one too.", "What a shell has below the lowest energy that is counted, as in the 2s bands of N, O and F, is left out, so its count can be short.", "Energies are from the Fermi level, and states are counted down to −12 eV. A shell may have gaps between its marks, so its centre is a mean and needn't be a level. Weight in a distant band can pull a mark far out, and the centre too.", "Densities of states are of both spins, and are converged to about 5%, except beside narrow peaks and in dips. Those at the Fermi level are averaged over about 0.1 eV, so beside a steep edge they take in its tail.", "The rest of the states lies in shells that aren't named, such as most elements' outer s, or in no orbital, as between the atoms. Most metals' empty p shells aren't projected on, so their neighbours' counts and shares take in part of that weight.", "The empty d shell of Ca is projected on for the shares, and not for the counts.", "The d shells of Ca and La are wide enough to take in part of the neighbours' states, so their weight in the filled states and at the Fermi level can be too high.", "The f shell of La is empty in the free atom, so its count is mixed in from other states, and its weight in the filled states and at the Fermi level depends much on the projection.", "These states are calculated without spin–orbit coupling, which would split Se 4p."], "values": {"filled_shells": {"La 5d": {"electrons_per_atom": 1.3, "centre_eV": -2.79, "lower_mark_eV": -3.6, "upper_mark_eV": -1.6}, "La 4f": {"electrons_per_atom": 0.2, "centre_eV": -2.0, "lower_mark_eV": -3.1, "upper_mark_eV": -1.0}, "O 2p": {"electrons_per_atom": 4.8, "centre_eV": -2.36, "lower_mark_eV": -3.3, "upper_mark_eV": -1.4}, "Se 4p": {"electrons_per_atom": 4.4, "centre_eV": -2.09, "lower_mark_eV": -4.2, "upper_mark_eV": -0.6}}, "states_at_the_fermi_level_per_eV_per_atom": 0.13, "mean_states_per_eV_per_atom_in_ranges_from_the_fermi_level": {"−1.5 to 0 eV": 0.5, "−0.3 to 0 eV": 0.17, "0 to 0.3 eV": 0.11, "0 to 1.5 eV": 0.061}, "shares_at_the_fermi_level_percent": {"Se 4p": 87, "O 2p": 4, "La 5d": 3, "La 4f": 2, "Ca 3d": 1, "the rest": 4}, "states_at_the_fermi_level_per_eV_per_atom_of_its_element": {"Ca 3d": 0.013, "La 5d": 0.017, "La 4f": 0.009, "O 2p": 0.013, "Se 4p": 0.43}}, "structure": {"cell": {"a": 8.11, "b": 4.169, "c": 13.592}, "sites": [["Ca", "2a", 0, 0, 0], ["La", "2b", 0.5, 0, 0.0174], ["La", "4c", 0.2519, 0, 0.3432], ["O", "2a", 0, 0, 0.414], ["O", "2b", 0.5, 0, 0.4361], ["O", "4c", 0.2569, 0, 0.927], ["Se", "2b", 0.5, 0, 0.7017], ["Se", "4c", 0.1721, 0, 0.6599]], "relaxed_in": "r²SCAN", "starting_structure": "a calculated one, made by putting other elements into a structure from the Materials Project or the Crystallography Open Database and relaxing it with the learned potential PET-OMat"}, "ground_state": {"method": "r²SCAN", "program": "our DFT code", "energy_above_hull_meV_per_atom": 43, "magnetic_order": "none"}, "notes_on_the_results": {"notes": ["Within 1.5 eV of the Fermi level the density of states, per eV and atom and averaged over about 0.1 eV, is highest (1.34) at the lower end of that range. Unaveraged, it is under 0.002, as in a gap or a very light band, from about +1.23 to +1.48 eV."]}, "run_times": {"this_property": ["Our DFT code, r²SCAN single point with density of states, 2 runs (11 atoms, 405 k-points, 2,312-point k-mesh for the density of states): 82 to 86 s each on 16 vCPUs (AMD EPYC).", "Of these, the runs added for the analysis of the shells (methods run: r²SCAN) used 22 vCPU-minutes.", "Of these, the runs added for the analysis of the Fermi level (methods run: r²SCAN) used 23 vCPU-minutes.", "A calculation may also rest on runs that weren't added for it."]}}